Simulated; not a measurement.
{"formula": "Ti2NbPt9", "space_group": "P4/mmm", "property": "electric field gradients and quadrupole couplings", "method": {"name": "r²SCAN", "program": "dft", "known_error": "These runs use the DFT code's usual PAW data, as the ground state did."}, "notes": ["The gradients are for atoms at rest. Vzz is the tensor's principal value of largest size. A coupling is the size of eQVzz/h, for the isotope's tabulated quadrupole moment Q (Stone, IAEA, INDC(NDS)-0833, 2021). A site's number counts its element's sites in the structure's order.", "Spin–orbit coupling is left out, which can move the gradients at and beside Pt. In our tests it moved some heavy elements' by next to nothing, and Bi's in Bi₂Se₃ by over half.", "The gradients are those of the magnetic state, whose order, uneven filling of the orbitals or slight distortion can give a site a gradient or an asymmetry that the structure's symmetry forbids. Where it makes a site's atoms differ, the largest is given. An NQR line leaves out the hyperfine field of that order, which would split it."], "caution": "Some of these results are doubtful; see the notes after them.", "structure": {"cell": {"a": 3.937, "c": 11.833}, "sites": [["Ti", "2g", 0, 0, 0.3369], ["Nb", "1a", 0, 0, 0], ["Pt", "1c", 0.5, 0.5, 0], ["Pt", "2e", 0, 0.5, 0.5], ["Pt", "2h", 0.5, 0.5, 0.334], ["Pt", "4i", 0, 0.5, 0.1683]], "relaxed_in": "r²SCAN", "starting_structure": "a calculated one from the Alexandria database"}, "values": {"sites": {"Ti": {"Vzz_1e21_V_per_m2": -0.35, "asymmetry": 0.0, "isotope": "49Ti", "quadrupole_coupling_size_MHz": 2.07, "highest_NQR_line_MHz": 0.444}, "Nb": {"Vzz_1e21_V_per_m2": 1.44, "asymmetry": 0.0, "isotope": "93Nb", "quadrupole_coupling_size_MHz": 11.1, "highest_NQR_line_MHz": 1.85}, "Pt1": {"Vzz_1e21_V_per_m2": -4.49, "asymmetry": 0.0, "Vzz_axis": "along c"}, "Pt2": {"Vzz_1e21_V_per_m2": -8.47, "asymmetry": 0.0, "Vzz_axis": "at right angles to c"}, "Pt3": {"Vzz_1e21_V_per_m2": -9.12, "asymmetry": 0.0, "Vzz_axis": "along c"}, "Pt4": {"Vzz_1e21_V_per_m2": -7.87, "asymmetry": 0.0, "Vzz_axis": "at right angles to c"}}}, "ground_state": {"method": "r²SCAN", "program": "dft", "energy_above_hull_meV_per_atom": 55, "magnetic_order": "antiferromagnetic", "kind_of_order_is_decided_in_this_method": false}, "notes_on_the_results": {"notes": ["By Löwdin's projections in the DFT code, Pt2's d orbitals hold 8.97 electrons, and dxy + dx²−y² − (dxz + dyz)/2 − dz² is −0.01, with z along the axis of Vzz; Pt3's d orbitals hold 8.98 electrons, and dxy + dx²−y² − (dxz + dyz)/2 − dz² is −0.01, with z along the axis of Vzz; Pt4's d orbitals hold 8.95 electrons, and dxy + dx²−y² − (dxz + dyz)/2 − dz² is −0.03, with z along the axis of Vzz. These counts move charge from anions to cations, so they compare only between sites with like neighbours, and to about 0.03 electron. A positive imbalance makes Vzz more positive, but uneven p orbitals, which aren't counted, often outweigh it.", "The gradient at Pt1, Pt2, Pt3 and Pt4 is what is left of large parts that cancel.", "At Ti and Nb, a coarser mesh of k-points may change the gradient by up to a quarter, or by 0.04 × 10²¹ V/m² where it is small.", "We haven't compared a gradient at Pt1, Pt2, Pt3 and Pt4 with measurement, so the known error doesn't cover it.", "The remaining notes are on the crystal's structure and ground state.", "The magnetic order is undecided, since the lowest states are too close to rank with confidence. Only some starts reach its moments, and DFT often gives such a metal moments that the real one lacks, so this one's may not be real."]}, "run_times": {"this_property": ["r²SCAN single point with electric field gradients (24 atoms, 512 k-points, spin-polarised): 6.3 min on 16 vCPUs (Intel Xeon).", "r²SCAN single point with electric field gradients on a coarser k-mesh as a check (24 atoms, 243 k-points, spin-polarised): 1.8 min on 16 vCPUs (Intel Xeon).", "r²SCAN single point (24 atoms, 243 k-points, spin-polarised): 86 s on 16 vCPUs (AMD EPYC).", "Together these used 2.6 vCPU-hours."]}}